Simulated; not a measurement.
{"formula": "Ca2Rh2InSn3", "space_group": "Cm", "property": "orbital make-up of the electronic states", "method": {"name": "r²SCAN, with Löwdin's projections of the states", "program": "our DFT code", "known_error": "In our tests on 61 crystals, our DFT code and VASP agreed within 0.05 eV on a centre and 1 point on a share nine times in ten, but another choice of orbitals often changes a share by 10 to 60% of itself, and typically moves a centre by 0.1 eV, or by 0.3 for an early metal's d and 0.7 for a metal's p."}, "notes": ["Our DFT code projects the states on free atoms' orbitals, made orthogonal by Löwdin's method, and our own script averages over energy, so counts and shares are approximate.", "A shell's centre is the mean energy of the middle 80% of its filled states, over all its element's atoms, and its marks are the means around their 10% and 90% points. Its count includes its share of the bonds, so a formally empty shell has one too.", "Energies are from the Fermi level, and states are counted down to −12 eV, or −17 for In 5s, In 5p, Sn 5s and Sn 5p. A shell may have gaps between its marks, so its centre is a mean and needn't be a level. Weight in a distant band can pull a mark far out, and the centre too.", "Densities of states are of both spins, and are converged to about 5%, except beside narrow peaks and in dips. Those at the Fermi level are averaged over about 0.1 eV, so beside a steep edge they take in its tail.", "The rest of the states lies in shells that aren't named, such as most elements' outer s, or in no orbital, as between the atoms. Most metals' empty p shells aren't projected on, so their neighbours' counts and shares take in part of that weight.", "The empty d shell of Ca is projected on for the shares, and not for the counts.", "The d shell of Ca is wide enough to take in part of the neighbours' states, so its weight at the Fermi level can be too high.", "These states are calculated without spin–orbit coupling, which would split In 5p and Sn 5p."], "structure": {"cell": {"a": 10.785, "b": 4.384, "c": 7.516, "beta": 90.39}, "sites": [["Ca", "2a", 0, 0, 0], ["Ca", "2a", 0.1323, 0, 0.5016], ["Rh", "2a", 0.2761, 0, 0.9974], ["Rh", "2a", 0.8542, 0, 0.5091], ["In", "2a", 0.4218, 0, 0.2998], ["Sn", "2a", 0.4201, 0, 0.7011], ["Sn", "2a", 0.7103, 0, 0.8023], ["Sn", "2a", 0.7161, 0, 0.2051]], "relaxed_in": "r²SCAN", "starting_structure": "a calculated one from the Open Quantum Materials Database"}, "values": {"filled_shells": {"Rh 4d": {"electrons_per_atom": 8.6, "centre_eV": -2.34, "lower_mark_eV": -4.0, "upper_mark_eV": -1.1}, "In 5s": {"electrons_per_atom": 1.3, "centre_eV": -5.75, "lower_mark_eV": -8.5, "upper_mark_eV": -1.9}, "In 5p": {"electrons_per_atom": 2.3, "centre_eV": -2.8, "lower_mark_eV": -7.4, "upper_mark_eV": -0.5}, "Sn 5s": {"electrons_per_atom": 1.4, "centre_eV": -7.65, "lower_mark_eV": -9.6, "upper_mark_eV": -2.9}, "Sn 5p": {"electrons_per_atom": 2.9, "centre_eV": -2.99, "lower_mark_eV": -6.3, "upper_mark_eV": -0.6}}, "states_at_the_fermi_level_per_eV_per_atom": 0.39, "mean_states_per_eV_per_atom_in_ranges_from_the_fermi_level": {"−1.5 to 0 eV": 0.57, "−0.3 to 0 eV": 0.43, "0 to 0.3 eV": 0.36, "0 to 1.5 eV": 0.33}, "shares_at_the_fermi_level_percent": {"Sn 5p": 31, "Rh 4d": 27, "Ca 3d": 18, "In 5p": 11, "Sn 5s": 4, "In 5s": 2, "the rest": 8}, "states_at_the_fermi_level_per_eV_per_atom_of_its_element": {"Ca 3d": 0.28, "Rh 4d": 0.42, "In 5s": 0.051, "In 5p": 0.33, "Sn 5s": 0.046, "Sn 5p": 0.32}}, "ground_state": {"method": "r²SCAN", "program": "our DFT code", "energy_above_hull_meV_per_atom": 0, "magnetic_order": "none"}, "notes_on_the_results": {"notes": ["Within 1.5 eV of the Fermi level the density of states, per eV and atom and averaged over about 0.1 eV, is highest (0.74) at the lower end of that range. Within 1.5 eV of the Fermi level it is lowest (0.30) at +0.90 eV."]}, "run_times": {"this_property": ["Our DFT code, r²SCAN single point with density of states, 2 runs (8 atoms, 405 k-points, 2,304-point k-mesh for the density of states): 75 to 83 s each on 16 vCPUs (AMD EPYC).", "Of these, the runs added for the analysis of the shells (methods run: r²SCAN) used 22 vCPU-minutes.", "Of these, the runs added for the analysis of the Fermi level (methods run: r²SCAN) used 20 vCPU-minutes.", "A calculation may also rest on runs that weren't added for it."]}}